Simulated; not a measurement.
{"formula": "Cd2Sn2AsP3", "space_group": "C2", "property": "point defect", "of": {"defect": "P vacancy", "site": ["P", "4c", 0.2505, 0.2596, 0.7409]}, "method": {"name": "HSE06 supercell at one k-point, with the atoms held where r²SCAN+rVV10 left them after a search in PBEsol, and corrected for its size", "program": "VASP 6.6.1, with our DFT code for the band gap and the permittivities, and pydefect 0.10.1 for the correction", "known_error": "Seven anion vacancies' levels were 0.5 eV from measured ones on average."}, "notes": ["Charges from +3 to −3 were calculated, in a supercell of 48 atoms whose images lie 11.1 Å apart. There, at one mean-value k-point, away from Γ, VASP relaxed 19 defect structures with PBEsol, and then, with r²SCAN+rVV10, the best at each charge that the defect held. A relaxation stops, often at its first step in the second functional, once it is predicted to gain under 4 meV more in the first or 8 meV in the second, and that gain is counted. One that runs out of steps may have up to 50 meV left. The size correction (after Kumagai and Oba) uses a static permittivity of 13.9 to 14.3 by axis. Of two sites it is on the one that is lowest at a charge of +3, by 0.24 eV in PBEsol. Its other charges were started only there, and on another site its levels may differ."], "caution": "Some of these results are doubtful; see the notes after them.", "values": {"host_band_gap_eV": 0.97, "stable_charges": [1, 0, -1], "further_charges_may_be_stable": true, "transition_levels": [{"charges": "+1/0", "above_valence_band_eV": 0.53, "below_conduction_band_eV": 0.44}, {"charges": "0/-1", "above_valence_band_eV": 0.82, "below_conduction_band_eV": 0.15}]}, "structure": {"cell": {"a": 13.079, "b": 5.939, "c": 5.977, "beta": 116.97}, "sites": [["Cd", "4c", 0.1297, 0, 0.8697], ["Sn", "4c", 0.1256, 0.511, 0.3785], ["As", "2a", 0, 0.2561, 0], ["P", "2b", 0, 0.751, 0.5], ["P", "4c", 0.2505, 0.2596, 0.7409]], "relaxed_in": "r²SCAN+rVV10", "starting_structure": "a calculated one from the Open Quantum Materials Database"}, "ground_state": {"method": "r²SCAN+rVV10", "program": "our DFT code", "energy_above_hull_meV_per_atom": 2, "magnetic_order": "none"}, "notes_on_the_results": {"notes": ["VASP then ran HSE06 on three of the defect's structures and on the perfect cell, with the atoms held. Those are the states that were stable in r²SCAN or might become so, and the hybrid hasn't tested any other charge. The valence-band top is the perfect cell's highest level, moved by r²SCAN's step from its k-point to the true top, and the gap of 1.0 eV is HSE06's by our DFT code. These values leave out spin–orbit coupling, which narrows the ground state's gap by 0.02 eV.", "As the Fermi level rises through the gap, the defect's charge seems to go from +1 to 0, then −1. (+1/0) lies 0.53 eV above the valence-band top and 0.44 eV below the conduction-band bottom. (0/−1) lies 0.82 eV above the valence-band top and 0.15 eV below the conduction-band bottom.", "Counting from the valence-band top, the study from r²SCAN+rVV10's energies, in the same gap, has (+1/0) at 0.47 eV; (0/−1) at 0.73 eV. Not all of that study's levels are settled.", "At a charge of +1, its 2 nearest Sn (at first 2.52 Å away) move about 0.3 Å inwards, and its 2 nearest Cd (at first 2.57 Å away) move about 0.4 Å outwards. At a charge of 0, with one unpaired electron and 65% of the atoms' spin on two Sn, one As and one P, its 2 nearest Sn (at first 2.52 Å away) move about 0.35 Å inwards, and its 2 nearest Cd (at first 2.57 Å away) move about 0.35 Å outwards. At a charge of −1, its 2 nearest Sn (at first 2.52 Å away) move about 0.35 Å inwards, and its 2 nearest Cd (at first 2.57 Å away) move by up to 0.3 Å outwards and 0.6 Å inwards.", "The study in r²SCAN has these doubts, which the hybrid hasn't tested. A separate search, for the crystal's doping limits, found this defect lower, with a formation energy at the valence-band top of 1.90 eV at a charge of −1, though perhaps on another site. So a stable charge or a level may be missing or wrong here.", "The remaining notes are on the crystal's structure and ground state.", "At its size, the gap in r²SCAN+rVV10 is typically 20 to 40% too narrow, by our tests, and can be under half the real one."]}, "run_times": {"this_property": ["Our DFT code, r²SCAN single point, 2 runs (8 atoms): 12 s (48 k-points) and 27 s (200 k-points) on 4 vCPUs.", "Our DFT code, r²SCAN single point with band energies, 2 runs (8 atoms, 128 k-points): 17 s (bands at 5 k-points) and 34 s (bands at 194 k-points) on 4 vCPUs (Intel Xeon 6975P-C).", "Our DFT code, HSE06 single point (8 atoms, 75 k-points): 68 s on 16 vCPUs (AMD EPYC).", "Our DFT code, r²SCAN single point with band energies (8 atoms, 5×5×5 k-mesh, bands at 4 k-points): 10 s on 4 vCPUs (Intel Xeon 6975P-C).", "Our DFT code, r²SCAN DFPT Γ-point phonons, permittivity and Born charges with their ground state (8 atoms, 200 k-points, further k-points of its own for the field's response): 20 min on 4 vCPUs (Intel Xeon Platinum 8259CL).", "pydefect, finite-size charge corrections, 22 runs: 2 to 4 s each on 4 vCPUs (AMD EPYC), summing to 78 s.", "Its runs, timed or not, include those on the perfect crystal, and the semilocal search for the defect's structures."]}}